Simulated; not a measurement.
{"material": "In on AlGaAs₂(001)", "family": "semiconductors under one contact", "design": {"semiconductor": "AlGaAs2", "face": "(001)", "contact": "In"}, "name": "In on AlGaAs₂(001)", "semiconductor": "AlGaAs2", "semiconductor_face": "(001)", "contact": "In", "contact_structure": "body-centred tetragonal", "contact_space_group": "I4/mmm", "spin": "none, so any magnetic order is left out", "terminating_element": null, "segregated_element": null, "method": "Periodic cells of alternating semiconductor and contact, each with two interfaces and its own orientation of the contact, which takes the strain. The learned potential PET-MAD chose each cell's endings and arrangement. Our DFT code then relaxed all but the semiconductor's middle in r²SCAN (PAW, 480 eV). A barrier joins r²SCAN's Fermi level to the bulk's HSE06 band edges through the electrostatic potential in that middle, with spin–orbit coupling in the valence edge. It and the interface energy are means of the cell's two interfaces. The interface energy is against the bulk semiconductor and the strained contact, whose strain energy is the learned potential's, at the chemical potentials given, which are in the middle of any range that is left free, and against the pure element for any added atoms. That with no reservoir has each cell at the potentials that favour it least, of those that the two crystals allow with the difference between the two mixed elements held as given. A relaxation has settled once its forces are under 0.12 eV/Å and the next step promises under 0.03 eV, or once they are under 0.35 eV/Å and two steps have gained under 0.03 eV.", "check_against_measurements": {"summary": "The calculated electron barriers were compared with 84 published values, for cleanly laid metals and a few silicides on 16 semiconductors, and their difference between two semiconductors under one contact was 0.42 eV off (root mean square), or 0.38 eV without two partly finished cases. Diamond, SiC, GaN and ZnO were then set aside, as their barriers had been 0.6 to 1.2 eV off in separate checks of changing the contact, and on the other eleven it was 0.30 eV off, against 0.58 eV for predicting none, with barriers that were 0.16 eV too low on average, and nearly 0.4 eV on ZnS, ZnTe and CdTe. The difference between two contacts on one III–V crystal was worse than predicting none, and so was that between two nitrides or other such compounds on Si or Ge. On Ge, counting a later comparison, six of the seven contacts that were calculated under 0.35 eV measure 0.49 to 0.60. The ordered alloys, InAs, GaSb, AlSb, AlP, BP, BAs, BeTe, CdSe, the polar faces of CdS, compound contacts on any of these but Si and Ge, hole barriers, interface energies and the effect of changing the face are unchecked.", "properties": {"electron barrier": {"bar": "missed, with an error in a change of 0.42 eV, against a bar of 0.40 and 1.50 for predicting no change, once two partly finished cases are counted", "least_change_taken_as_resolved": "0.45 eV"}}, "failed": {"a barrier's change between two contacts on one III–V crystal": "an error in a change of 0.22 eV, against a bar of 0.40 and 0.17 for predicting no change", "a barrier's change between two nitrides or other such compounds on Si or Ge": "an error in a change of 0.36 eV, against a bar of 0.40 and 0.26 for predicting no change"}}, "notes": ["arsenic's chemical potential is against its layers as r²SCAN relaxed them, which lie much further apart than in grey arsenic", "every interface is clean and at 0 K; the search lets the outer 3 to 4 Å of each crystal mix, which for a reactive metal can take up most or all of the contact, as that may be only 11 Å thick", "the search is short and can miss the lowest arrangement, and the barriers have no image lowering or band bending", "the k-mesh is shifted to leave out the zone's centre, so states at a band's very edge aren't sampled; a negative barrier means that the Fermi level lies in the band, and its size is rough", "VASP supplied the band edges' small steps from the k-mesh to the true extrema, and the spin–orbit shift", "the two mixed elements' chemical potentials differ as the energies of formation of AlAs and GaAs do, or as nearly as the contact allows", "AlGaAs₂ is an ordered crystal, which stands for the alloy with equal parts", "a parent compound's calculated gap is 0.2 to 0.4 eV too narrow, so this crystal's is probably narrower than the real alloy's"], "caution": "Some of these results are doubtful; see the notes after them.", "electron_barrier_eV": 1.15, "hole_barrier_eV": 0.59, "hse06_band_gap_eV": 1.74, "interface_energy_J_per_m2": 0.27, "interface_energy_with_no_reservoir_J_per_m2": 0.56, "values_are": "means over the cells", "cells_without_a_result": 0, "barrier_standard_error_eV": 0.07, "barrier_standard_error_is": "from the 0.14 eV by which such a contact's cells usually scatter", "chemical_potentials_against_the_elements_eV": {"Al": -0.79, "Ga": -0.45, "As": -0.45, "In": 0.0}, "cells": [{"contact_face": "(100)", "contact_strains_percent": [6.5, -6.7], "area_angstrom2": 64.5, "formula": "Al16As39Ga16In31", "electron_barrier_eV": 1.25, "hole_barrier_eV": 0.49, "interface_energy_J_per_m2": 0.23, "k_mesh": [6, 2, 1], "largest_force_eV_per_angstrom": 0.085, "relaxation_settled": true, "thickest_mixed_layer_angstrom": 1.8, "contact_atoms": 31, "contact_atoms_over_3.6_angstrom_from_the_semiconductors": 17, "structure_from_the_learned_potential": {"lattice_angstrom": [[4.015, 4.015, 0.0], [-8.029, 8.029, 0.0], [0.967, -1.781, 39.429]], "species": ["In", "In", "In", "In", "In", "In", "In", "In", "As", "As", "In", "In", "In", "In", "As", "As", "As", "As", "Al", "Al", "Al", "Al", "As", "As", "As", "As", "Ga", "Ga", "Ga", "Ga", "As", "As", "As", "As", "Al", "Al", "Al", "Al", "As", "As", "As", "As", "Ga", "Ga", "Ga", "Ga", "As", "As", "As", "As", "Al", "Al", "Al", "Al", "As", "As", "As", "As", "Ga", "Ga", "Ga", "Ga", "As", "As", "As", "As", "Al", "Al", "Al", "Al", "As", "As", "As", "As", "Ga", "Ga", "Ga", "Ga", "As", "As", "As", "As", "In", "In", "In", "In", "As", "In", "In", "In", "In", "In", "In", "In", "In", "In", "In", "In", "In", "In", "In", "In"], "cartesian_positions_angstrom": [[-1.197, 3.796, -17.915], [-3.015, 10.088, -17.07], [-1.698, 8.377, -19.078], [1.531, 3.025, -17.005], [-1.793, 6.198, -16.488], [2.27, 5.645, -16.014], [-4.43, 7.144, -16.001], [-4.714, 9.808, -14.636], [0.471, 2.031, -14.51], [0.093, 6.352, -14.596], [-4.048, 7.35, -12.984], [-3.958, 11.913, -12.939], [0.017, 4.187, -13.001], [-4.021, 4.453, -12.991], [-5.973, 7.998, -11.294], [-2.045, 8.02, -11.381], [2.022, 4.082, -11.315], [-2.0, 4.043, -11.347], [-6.016, 10.064, -9.953], [-2.061, 10.003, -9.924], [-1.972, 6.04, -9.942], [-1.99, 2.053, -9.92], [-4.018, 6.005, -8.547], [0.017, 2.019, -8.518], [-4.039, 10.034, -8.499], [0.014, 6.044, -8.508], [-4.026, 8.006, -7.105], [-4.013, 12.052, -7.093], [0.012, 4.028, -7.096], [-4.009, 4.029, -7.087], [-2.013, 8.028, -5.67], [-6.022, 8.026, -5.663], [2.012, 4.017, -5.662], [-1.998, 4.016, -5.664], [-2.007, 6.022, -4.256], [-2.007, 10.037, -4.256], [2.007, 2.007, -4.256], [2.007, 6.022, -4.256], [0.0, 6.022, -2.844], [-4.015, 6.022, -2.844], [-4.015, 10.037, -2.844], [0.0, 2.007, -2.844], [0.0, 8.029, -1.422], [-4.015, 8.029, -1.422], [0.0, 0.0, -1.422], [0.0, 4.015, -1.422], [-2.007, 8.029, 0.0], [-6.022, 8.029, 0.0], [2.007, 4.015, 0.0], [-2.007, 4.015, 0.0], [-2.007, 6.022, 1.411], [-2.007, 10.037, 1.411], [2.007, 2.007, 1.411], [2.007, 6.022, 1.411], [0.0, 6.022, 2.822], [-4.015, 6.022, 2.822], [-4.015, 10.037, 2.822], [0.0, 2.007, 2.822], [0.0, 8.029, 4.245], [-4.015, 8.029, 4.245], [0.0, 0.0, 4.245], [0.0, 4.015, 4.245], [-2.006, 8.026, 5.678], [-6.021, 8.031, 5.671], [2.008, 4.01, 5.666], [-2.009, 4.008, 5.671], [-2.007, 1.998, 7.079], [-2.017, 6.012, 7.087], [-6.014, 6.025, 7.085], [2.0, 2.01, 7.081], [0.002, 5.977, 8.485], [-4.019, 10.064, 8.483], [-0.005, 2.005, 8.504], [-4.017, 6.014, 8.513], [0.018, 7.972, 9.899], [0.0, 3.991, 9.958], [-8.04, 8.04, 9.942], [-4.02, 8.07, 9.902], [-2.022, 4.016, 11.344], [-1.997, 7.984, 11.306], [2.006, 4.02, 11.391], [-6.018, 8.029, 11.319], [1.818, 6.052, 13.031], [-2.565, 6.009, 12.968], [-5.486, 5.995, 12.865], [-5.866, 10.017, 13.011], [-0.011, 2.083, 14.55], [-3.694, 9.279, 14.757], [-0.35, 6.405, 14.94], [-4.216, 11.893, 15.889], [-3.006, 4.966, 15.947], [-5.215, 6.89, 15.712], [-0.166, 3.843, 16.575], [-6.02, 7.833, 18.366], [-2.216, 7.899, 17.055], [-0.308, 1.753, 18.662], [0.925, 6.484, 17.809], [-5.533, 10.904, 18.269], [-3.256, 9.201, 19.619], [-4.937, 6.821, 20.996], [1.395, 4.454, 20.602], [-3.125, 5.298, 19.143]]}, "structure_relaxed_in_r2scan": {"lattice_angstrom": [[4.015, 4.015, 0.0], [-8.029, 8.029, 0.0], [1.527, -2.018, 39.545]], "species": ["In", "In", "In", "In", "In", "In", "In", "In", "As", "As", "In", "In", "In", "In", "As", "As", "As", "As", "Al", "Al", "Al", "Al", "As", "As", "As", "As", "Ga", "Ga", "Ga", "Ga", "As", "As", "As", "As", "Al", "Al", "Al", "Al", "As", "As", "As", "As", "Ga", "Ga", "Ga", "Ga", "As", "As", "As", "As", "Al", "Al", "Al", "Al", "As", "As", "As", "As", "Ga", "Ga", "Ga", "Ga", "As", "As", "As", "As", "Al", "Al", "Al", "Al", "As", "As", "As", "As", "Ga", "Ga", "Ga", "Ga", "As", "As", "As", "As", "In", "In", "In", "In", "As", "In", "In", "In", "In", "In", "In", "In", "In", "In", "In", "In", "In", "In", "In", "In"], "cartesian_positions_angstrom": [[-0.953, 3.59, -18.22], [-2.983, 10.248, -17.046], [-2.051, 8.272, -18.872], [1.871, 3.159, -17.057], [-1.791, 6.01, -16.49], [2.296, 5.807, -16.024], [-4.493, 6.578, -15.548], [-4.694, 9.725, -14.714], [0.516, 2.014, -14.538], [0.081, 6.281, -14.585], [-4.013, 7.555, -12.833], [-3.985, 11.904, -13.003], [0.062, 4.132, -12.99], [-4.017, 4.487, -13.088], [-6.047, 7.986, -11.267], [-1.944, 8.04, -11.342], [2.048, 4.076, -11.305], [-2.011, 4.058, -11.398], [-6.022, 10.065, -9.946], [-2.043, 10.008, -9.881], [-1.953, 6.023, -9.945], [-1.997, 2.069, -9.946], [-3.993, 6.019, -8.531], [0.005, 2.035, -8.521], [-4.043, 10.031, -8.486], [0.026, 6.042, -8.505], [-4.02, 8.015, -7.088], [-4.019, 12.061, -7.098], [0.014, 4.029, -7.089], [-4.005, 4.03, -7.088], [-2.005, 8.031, -5.67], [-6.027, 8.028, -5.669], [2.012, 4.019, -5.664], [-1.999, 4.018, -5.667], [-2.007, 6.022, -4.256], [-2.007, 10.037, -4.256], [2.007, 2.007, -4.256], [2.007, 6.022, -4.256], [0.0, 6.022, -2.844], [-4.015, 6.022, -2.844], [-4.015, 10.037, -2.844], [0.0, 2.007, -2.844], [0.0, 8.029, -1.422], [-4.015, 8.029, -1.422], [0.0, 0.0, -1.422], [0.0, 4.015, -1.422], [-2.007, 8.029, 0.0], [-6.022, 8.029, 0.0], [2.007, 4.015, 0.0], [-2.007, 4.015, 0.0], [-2.007, 6.022, 1.411], [-2.007, 10.037, 1.411], [2.007, 2.007, 1.411], [2.007, 6.022, 1.411], [0.0, 6.022, 2.822], [-4.015, 6.022, 2.822], [-4.015, 10.037, 2.822], [0.0, 2.007, 2.822], [0.0, 8.029, 4.245], [-4.015, 8.029, 4.245], [0.0, 0.0, 4.245], [0.0, 4.015, 4.245], [-2.007, 8.026, 5.674], [-6.022, 8.023, 5.662], [2.007, 4.009, 5.664], [-2.01, 4.012, 5.665], [-2.01, 2.002, 7.072], [-2.019, 6.012, 7.085], [-6.012, 6.025, 7.084], [1.999, 1.999, 7.071], [-0.002, 5.985, 8.484], [-4.021, 10.049, 8.474], [-0.008, 2.003, 8.491], [-4.014, 6.011, 8.517], [0.01, 7.974, 9.91], [0.004, 3.991, 9.935], [-8.064, 8.03, 9.908], [-4.004, 8.062, 9.906], [-2.015, 4.024, 11.32], [-1.998, 7.986, 11.346], [1.997, 4.015, 11.365], [-6.033, 7.983, 11.258], [1.812, 6.058, 13.001], [-2.623, 5.98, 12.974], [-5.563, 6.021, 12.918], [-5.916, 9.962, 12.923], [-0.023, 2.083, 14.492], [-3.832, 9.421, 14.753], [-0.301, 6.388, 14.951], [-4.265, 12.001, 16.013], [-2.905, 4.955, 15.999], [-5.253, 6.813, 15.793], [0.12, 3.858, 16.493], [-6.222, 7.931, 18.354], [-2.281, 7.927, 16.868], [-0.544, 1.924, 18.636], [0.686, 6.628, 17.969], [-5.599, 10.911, 18.382], [-3.307, 9.099, 19.396], [-4.992, 6.687, 20.882], [1.765, 4.405, 20.769], [-2.891, 5.549, 19.042]]}}, {"contact_face": "(101)", "contact_strains_percent": [5.1, -4.8], "area_angstrom2": 48.4, "formula": "Al12As28Ga12In29", "electron_barrier_eV": 1.08, "hole_barrier_eV": 0.65, "interface_energy_J_per_m2": 0.28, "k_mesh": [6, 4, 1], "largest_force_eV_per_angstrom": 0.062, "relaxation_settled": true, "thickest_mixed_layer_angstrom": 1.6, "contact_atoms": 29, "contact_atoms_over_3.6_angstrom_from_the_semiconductors": 20, "structure_from_the_learned_potential": {"lattice_angstrom": [[4.015, 4.015, 0.0], [-8.029, 4.015, 0.0], [2.792, -0.137, 41.134]], "species": ["In", "In", "In", "In", "In", "In", "In", "In", "As", "In", "In", "In", "As", "As", "As", "Al", "Al", "Al", "As", "As", "As", "Ga", "Ga", "Ga", "As", "As", "As", "Al", "Al", "Al", "As", "As", "As", "Ga", "Ga", "Ga", "As", "As", "As", "Al", "Al", "Al", "As", "As", "As", "Ga", "Ga", "Ga", "As", "As", "As", "Al", "Al", "Al", "As", "As", "As", "Ga", "Ga", "Ga", "As", "As", "As", "In", "In", "In", "In", "In", "In", "In", "In", "In", "In", "In", "In", "In", "In", "In", "In", "In", "In"], "cartesian_positions_angstrom": [[-3.172, 5.004, -17.693], [-0.696, 3.081, -17.63], [-6.369, 4.293, -17.375], [2.441, 3.795, -17.436], [-3.892, 2.03, -17.435], [-2.761, 6.186, -15.026], [-1.254, 1.828, -15.009], [2.017, 2.055, -14.861], [-4.022, 2.016, -14.589], [0.011, 3.83, -13.05], [-4.016, 4.218, -13.05], [-4.008, 8.038, -13.032], [-2.004, 4.019, -11.36], [-6.008, 4.042, -11.333], [2.003, 4.002, -11.329], [-1.984, 6.024, -9.945], [-2.028, 2.017, -9.942], [-6.022, 6.029, -9.905], [-3.998, 6.024, -8.526], [-0.015, 2.011, -8.525], [0.0, 6.025, -8.515], [-4.013, 8.032, -7.094], [-4.01, 4.023, -7.09], [-0.002, 4.014, -7.089], [-6.02, 4.017, -5.67], [2.009, 4.013, -5.67], [-2.006, 4.015, -5.665], [-2.007, 6.022, -4.256], [2.007, 2.007, -4.256], [-2.007, 2.007, -4.256], [0.0, 6.022, -2.844], [-4.015, 6.022, -2.844], [0.0, 2.007, -2.844], [-4.015, 4.015, -1.422], [0.0, 0.0, -1.422], [0.0, 4.015, -1.422], [-6.022, 4.015, 0.0], [2.007, 4.015, 0.0], [-2.007, 4.015, 0.0], [-2.007, 6.022, 1.411], [2.007, 2.007, 1.411], [-2.007, 2.007, 1.411], [0.0, 6.022, 2.822], [-4.015, 6.022, 2.822], [0.0, 2.007, 2.822], [-4.015, 4.015, 4.245], [0.0, 0.0, 4.245], [0.0, 4.015, 4.245], [-6.02, 4.008, 5.679], [2.011, 4.011, 5.668], [-2.01, 4.013, 5.669], [-6.007, 6.023, 7.086], [-2.013, 2.004, 7.074], [-2.022, 6.012, 7.09], [0.001, 2.014, 8.478], [-0.005, 5.993, 8.49], [-4.015, 6.022, 8.527], [-4.015, 3.968, 9.918], [0.013, 3.993, 9.935], [0.009, 0.043, 9.93], [-2.016, 4.015, 11.335], [-6.011, 4.008, 11.364], [2.024, 3.98, 11.343], [-2.53, 6.011, 12.982], [-2.165, 1.997, 12.97], [-5.501, 6.0, 13.018], [-4.173, 1.44, 14.99], [-3.065, 4.428, 15.678], [0.067, 2.281, 14.813], [-6.142, 3.852, 15.668], [2.699, 3.619, 15.673], [-1.803, 4.308, 18.476], [-5.176, 3.51, 18.594], [-4.232, 6.492, 18.214], [0.393, 1.987, 17.825], [-2.884, 1.387, 17.785], [-2.737, 2.628, 21.008], [-2.072, 5.954, 21.176], [-5.132, 5.191, 21.18], [-0.232, 0.468, 20.61], [0.637, 3.569, 20.571]]}, "structure_relaxed_in_r2scan": {"lattice_angstrom": [[4.015, 4.015, 0.0], [-8.029, 4.015, 0.0], [2.764, -0.328, 41.225]], "species": ["In", "In", "In", "In", "In", "In", "In", "In", "As", "In", "In", "In", "As", "As", "As", "Al", "Al", "Al", "As", "As", "As", "Ga", "Ga", "Ga", "As", "As", "As", "Al", "Al", "Al", "As", "As", "As", "Ga", "Ga", "Ga", "As", "As", "As", "Al", "Al", "Al", "As", "As", "As", "Ga", "Ga", "Ga", "As", "As", "As", "Al", "Al", "Al", "As", "As", "As", "Ga", "Ga", "Ga", "As", "As", "As", "In", "In", "In", "In", "In", "In", "In", "In", "In", "In", "In", "In", "In", "In", "In", "In", "In", "In"], "cartesian_positions_angstrom": [[-3.162, 4.978, -17.737], [-0.739, 3.043, -17.635], [-6.332, 4.292, -17.419], [2.401, 3.82, -17.494], [-3.928, 2.016, -17.443], [-2.763, 6.228, -15.043], [-1.246, 1.76, -14.992], [2.026, 2.058, -14.876], [-4.026, 2.016, -14.576], [-0.016, 3.823, -13.049], [-4.012, 4.222, -13.044], [-3.99, 8.028, -12.974], [-2.011, 4.015, -11.338], [-5.989, 4.029, -11.3], [1.988, 3.985, -11.324], [-1.982, 6.013, -9.924], [-2.031, 2.004, -9.939], [-6.021, 6.023, -9.89], [-3.997, 6.023, -8.506], [-0.018, 2.004, -8.512], [0.004, 6.017, -8.496], [-4.014, 8.029, -7.087], [-4.01, 4.018, -7.086], [-0.002, 4.006, -7.085], [-6.02, 4.016, -5.669], [2.007, 4.012, -5.669], [-2.006, 4.014, -5.665], [-2.007, 6.022, -4.256], [2.007, 2.007, -4.256], [-2.007, 2.007, -4.256], [0.0, 6.022, -2.844], [-4.015, 6.022, -2.844], [0.0, 2.007, -2.844], [-4.015, 4.015, -1.422], [0.0, 0.0, -1.422], [0.0, 4.015, -1.422], [-6.022, 4.015, 0.0], [2.007, 4.015, 0.0], [-2.007, 4.015, 0.0], [-2.007, 6.022, 1.411], [2.007, 2.007, 1.411], [-2.007, 2.007, 1.411], [0.0, 6.022, 2.822], [-4.015, 6.022, 2.822], [0.0, 2.007, 2.822], [-4.015, 4.015, 4.245], [0.0, 0.0, 4.245], [0.0, 4.015, 4.245], [-6.022, 4.013, 5.672], [2.01, 4.01, 5.662], [-2.01, 4.016, 5.664], [-6.008, 6.024, 7.086], [-2.011, 2.005, 7.07], [-2.022, 6.017, 7.088], [-0.002, 2.019, 8.476], [-0.001, 6.003, 8.484], [-4.016, 6.023, 8.524], [-4.017, 3.974, 9.918], [0.006, 4.005, 9.924], [0.009, 0.044, 9.922], [-2.014, 4.039, 11.334], [-6.017, 4.004, 11.352], [2.015, 3.981, 11.32], [-2.557, 6.027, 13.0], [-2.161, 2.0, 12.948], [-5.527, 6.002, 13.001], [-4.139, 1.444, 15.01], [-3.093, 4.42, 15.665], [0.056, 2.363, 14.839], [-6.164, 3.872, 15.591], [2.733, 3.684, 15.602], [-1.78, 4.399, 18.404], [-5.225, 3.55, 18.566], [-4.278, 6.526, 18.147], [0.38, 2.004, 17.847], [-2.864, 1.434, 17.809], [-2.655, 2.596, 20.99], [-2.036, 5.871, 21.247], [-5.103, 5.09, 21.255], [-0.206, 0.414, 20.62], [0.658, 3.557, 20.562]]}}, {"contact_face": "(001)", "contact_strains_percent": [-2.1, -2.1], "area_angstrom2": 80.6, "formula": "Al20As45Ga20In46", "electron_barrier_eV": 1.14, "hole_barrier_eV": 0.6, "interface_energy_J_per_m2": 0.29, "k_mesh": [4, 4, 1], "largest_force_eV_per_angstrom": 0.055, "relaxation_settled": true, "thickest_mixed_layer_angstrom": 0.0, "contact_atoms": 46, "contact_atoms_over_3.6_angstrom_from_the_semiconductors": 36, "structure_from_the_learned_potential": {"lattice_angstrom": [[4.015, 8.029, 0.0], [-8.029, 4.015, 0.0], [-2.271, -2.07, 40.054]], "species": ["In", "In", "In", "In", "In", "In", "In", "In", "In", "In", "In", "In", "In", "As", "As", "As", "As", "As", "Al", "Al", "Al", "Al", "Al", "As", "As", "As", "As", "As", "Ga", "Ga", "Ga", "Ga", "Ga", "As", "As", "As", "As", "As", "Al", "Al", "Al", "Al", "Al", "As", "As", "As", "As", "As", "Ga", "Ga", "Ga", "Ga", "Ga", "As", "As", "As", "As", "As", "Al", "Al", "Al", "Al", "Al", "As", "As", "As", "As", "As", "Ga", "Ga", "Ga", "Ga", "Ga", "As", "As", "As", "As", "As", "Al", "Al", "Al", "Al", "Al", "As", "As", "As", "As", "As", "Ga", "Ga", "Ga", "Ga", "Ga", "As", "As", "As", "As", "As", "In", "In", "In", "In", "In", "In", "In", "In", "In", "In", "In", "In", "In", "In", "In", "In", "In", "In", "In", "In", "In", "In", "In", "In", "In", "In", "In", "In", "In", "In", "In", "In", "In"], "cartesian_positions_angstrom": [[1.987, 8.315, -15.677], [-2.049, 3.633, -15.663], [1.598, 5.056, -15.637], [0.481, 2.094, -14.884], [-4.547, 1.875, -14.884], [-1.558, 6.852, -15.624], [-3.533, 9.992, -15.228], [-4.518, 6.114, -15.182], [-4.01, 8.072, -12.98], [-4.031, 4.157, -13.035], [-3.998, 11.872, -13.014], [0.032, 4.521, -13.043], [-0.018, 7.534, -13.027], [-1.993, 4.046, -11.394], [-6.036, 8.052, -11.321], [-1.987, 8.026, -11.322], [1.999, 8.013, -11.375], [-6.016, 4.02, -11.318], [-2.007, 2.021, -9.992], [-6.042, 6.039, -9.928], [-1.984, 10.036, -9.922], [-2.031, 6.023, -9.923], [2.028, 6.031, -9.914], [-0.002, 6.027, -8.528], [-3.99, 2.012, -8.532], [-0.023, 2.014, -8.536], [-4.032, 6.022, -8.514], [-3.996, 10.043, -8.511], [0.008, 8.032, -7.098], [-4.013, 4.016, -7.091], [-0.005, 4.022, -7.098], [4.017, 8.039, -7.093], [-4.012, 8.033, -7.086], [-6.02, 4.015, -5.667], [2.005, 4.014, -5.67], [2.011, 8.029, -5.668], [-2.006, 4.014, -5.667], [-2.001, 8.03, -5.669], [-2.007, 10.037, -4.256], [-6.022, 6.022, -4.256], [2.007, 6.022, -4.256], [-2.007, 2.007, -4.256], [-2.007, 6.022, -4.256], [0.0, 10.037, -2.844], [-4.015, 6.022, -2.844], [-4.015, 10.037, -2.844], [0.0, 2.007, -2.844], [0.0, 6.022, -2.844], [-4.015, 4.015, -1.422], [-4.015, 8.029, -1.422], [0.0, 0.0, -1.422], [0.0, 4.015, -1.422], [0.0, 8.029, -1.422], [-6.022, 4.015, 0.0], [2.007, 4.015, 0.0], [2.007, 8.029, 0.0], [-2.007, 4.015, 0.0], [-2.007, 8.029, 0.0], [-2.007, 10.037, 1.411], [-6.022, 6.022, 1.411], [2.007, 6.022, 1.411], [-2.007, 2.007, 1.411], [-2.007, 6.022, 1.411], [0.0, 10.037, 2.822], [-4.015, 6.022, 2.822], [-4.015, 10.037, 2.822], [0.0, 2.007, 2.822], [0.0, 6.022, 2.822], [-4.015, 4.015, 4.245], [-4.015, 8.029, 4.245], [0.0, 0.0, 4.245], [0.0, 4.015, 4.245], [0.0, 8.029, 4.245], [-6.02, 4.012, 5.67], [2.006, 4.014, 5.673], [2.007, 8.028, 5.669], [-2.006, 4.01, 5.678], [-2.008, 8.016, 5.67], [-6.02, 6.019, 7.082], [-2.008, 10.026, 7.068], [2.0, 6.026, 7.079], [-2.006, 2.001, 7.086], [-2.011, 6.015, 7.093], [-4.015, 10.05, 8.475], [0.003, 2.011, 8.503], [-4.021, 6.003, 8.506], [-0.009, 9.997, 8.492], [0.002, 6.023, 8.513], [-4.01, 8.046, 9.884], [0.002, -0.0, 9.92], [-4.026, 3.965, 9.907], [0.016, 4.016, 9.937], [-0.0, 8.017, 9.966], [-2.017, 3.991, 11.313], [-5.978, 8.031, 11.342], [2.028, 8.002, 11.371], [-2.046, 8.056, 11.357], [-6.029, 3.977, 11.347], [-2.396, 6.009, 12.918], [-1.868, 2.002, 12.995], [2.057, 5.998, 13.054], [-5.777, 5.996, 12.972], [-2.122, 10.034, 13.07], [-0.279, 5.759, 14.827], [0.093, 10.151, 14.971], [0.228, 2.686, 14.955], [-4.05, 5.182, 15.259], [-4.079, 10.172, 15.236], [-3.299, 7.627, 16.762], [-1.084, 0.548, 16.758], [-0.161, 7.892, 16.9], [-1.894, 3.777, 16.934], [-5.855, 2.912, 17.117], [-6.185, 5.938, 17.45], [1.71, 4.975, 16.906], [-5.09, 7.938, 19.71], [-4.213, 4.867, 19.61], [-1.269, 5.845, 19.183], [-0.18, 2.915, 19.667], [-7.476, 3.868, 19.756], [-2.25, 8.931, 19.412], [-3.189, 1.94, 19.236], [1.752, 6.888, 19.327], [0.985, 4.967, 21.901], [-6.27, 5.9, 22.308], [-3.2, 7.007, 22.138], [-2.191, 3.971, 21.925], [-1.392, 0.857, 22.1], [-4.221, 10.011, 22.897], [-5.378, 2.896, 21.879], [-0.264, 7.902, 21.58]]}, "structure_relaxed_in_r2scan": {"lattice_angstrom": [[4.015, 8.029, 0.0], [-8.029, 4.015, 0.0], [-2.343, -2.047, 40.337]], "species": ["In", "In", "In", "In", "In", "In", "In", "In", "In", "In", "In", "In", "In", "As", "As", "As", "As", "As", "Al", "Al", "Al", "Al", "Al", "As", "As", "As", "As", "As", "Ga", "Ga", "Ga", "Ga", "Ga", "As", "As", "As", "As", "As", "Al", "Al", "Al", "Al", "Al", "As", "As", "As", "As", "As", "Ga", "Ga", "Ga", "Ga", "Ga", "As", "As", "As", "As", "As", "Al", "Al", "Al", "Al", "Al", "As", "As", "As", "As", "As", "Ga", "Ga", "Ga", "Ga", "Ga", "As", "As", "As", "As", "As", "Al", "Al", "Al", "Al", "Al", "As", "As", "As", "As", "As", "Ga", "Ga", "Ga", "Ga", "Ga", "As", "As", "As", "As", "As", "In", "In", "In", "In", "In", "In", "In", "In", "In", "In", "In", "In", "In", "In", "In", "In", "In", "In", "In", "In", "In", "In", "In", "In", "In", "In", "In", "In", "In", "In", "In", "In", "In"], "cartesian_positions_angstrom": [[2.008, 8.332, -15.763], [-2.083, 3.623, -15.732], [1.496, 5.113, -15.68], [0.515, 2.166, -14.942], [-4.607, 1.808, -14.933], [-1.428, 6.754, -15.671], [-3.611, 9.993, -15.15], [-4.468, 6.134, -15.142], [-4.024, 8.063, -12.926], [-4.032, 4.056, -13.044], [-3.989, 12.011, -13.01], [0.042, 4.543, -12.994], [-0.037, 7.556, -12.991], [-1.998, 4.024, -11.385], [-6.044, 8.048, -11.276], [-1.996, 8.017, -11.282], [1.999, 8.024, -11.368], [-6.009, 4.017, -11.309], [-2.006, 2.013, -9.974], [-6.038, 6.024, -9.909], [-1.986, 10.038, -9.91], [-2.044, 6.0, -9.916], [2.038, 6.044, -9.906], [-0.004, 6.024, -8.524], [-3.991, 2.01, -8.515], [-0.021, 2.009, -8.516], [-4.033, 6.016, -8.49], [-3.994, 10.047, -8.492], [0.002, 8.025, -7.097], [-4.014, 4.009, -7.082], [-0.002, 4.022, -7.098], [4.013, 8.038, -7.083], [-4.013, 8.032, -7.082], [-6.023, 4.015, -5.665], [2.003, 4.014, -5.67], [2.005, 8.029, -5.667], [-2.005, 4.016, -5.667], [-2.002, 8.031, -5.669], [-2.007, 10.037, -4.256], [-6.022, 6.022, -4.256], [2.007, 6.022, -4.256], [-2.007, 2.007, -4.256], [-2.007, 6.022, -4.256], [0.0, 10.037, -2.844], [-4.015, 6.022, -2.844], [-4.015, 10.037, -2.844], [0.0, 2.007, -2.844], [0.0, 6.022, -2.844], [-4.015, 4.015, -1.422], [-4.015, 8.029, -1.422], [0.0, 0.0, -1.422], [0.0, 4.015, -1.422], [0.0, 8.029, -1.422], [-6.022, 4.015, 0.0], [2.007, 4.015, 0.0], [2.007, 8.029, 0.0], [-2.007, 4.015, 0.0], [-2.007, 8.029, 0.0], [-2.007, 10.037, 1.411], [-6.022, 6.022, 1.411], [2.007, 6.022, 1.411], [-2.007, 2.007, 1.411], [-2.007, 6.022, 1.411], [0.0, 10.037, 2.822], [-4.015, 6.022, 2.822], [-4.015, 10.037, 2.822], [0.0, 2.007, 2.822], [0.0, 6.022, 2.822], [-4.015, 4.015, 4.245], [-4.015, 8.029, 4.245], [0.0, 0.0, 4.245], [0.0, 4.015, 4.245], [0.0, 8.029, 4.245], [-6.02, 4.011, 5.656], [2.008, 4.01, 5.659], [2.008, 8.026, 5.657], [-2.006, 4.007, 5.66], [-2.007, 8.016, 5.658], [-6.019, 6.016, 7.065], [-2.009, 10.027, 7.053], [2.005, 6.02, 7.062], [-2.007, 2.0, 7.068], [-2.002, 6.01, 7.073], [-4.013, 10.047, 8.459], [0.002, 2.004, 8.476], [-4.012, 6.006, 8.471], [-0.008, 10.003, 8.465], [0.01, 6.007, 8.487], [-4.009, 8.037, 9.858], [-0.004, 0.001, 9.894], [-4.024, 3.976, 9.872], [0.016, 4.0, 9.911], [0.005, 8.009, 9.91], [-2.019, 3.984, 11.266], [-5.976, 8.018, 11.295], [2.012, 8.02, 11.318], [-2.026, 8.014, 11.291], [-6.026, 3.997, 11.291], [-2.331, 5.994, 12.913], [-1.936, 2.002, 12.984], [1.956, 6.005, 12.978], [-5.785, 5.998, 12.952], [-2.018, 10.012, 12.956], [-0.246, 5.578, 14.837], [0.032, 10.312, 15.002], [0.22, 2.594, 14.959], [-4.089, 5.315, 15.255], [-4.021, 10.129, 15.055], [-3.111, 7.714, 16.711], [-1.095, 0.448, 16.638], [-0.057, 7.869, 16.67], [-1.91, 3.789, 16.952], [-5.981, 3.02, 17.14], [-6.143, 6.031, 17.574], [1.827, 5.006, 16.947], [-4.971, 8.031, 20.015], [-4.328, 4.864, 19.809], [-1.392, 5.933, 19.115], [-0.107, 2.993, 19.818], [-7.637, 3.895, 20.053], [-2.24, 9.078, 19.425], [-3.134, 1.942, 19.195], [1.641, 6.854, 19.347], [1.005, 5.005, 22.095], [-6.278, 5.891, 22.672], [-3.159, 6.95, 22.417], [-2.213, 3.935, 21.963], [-1.568, 0.85, 22.362], [-4.246, 10.016, 23.25], [-5.434, 2.8, 22.001], [-0.342, 7.862, 21.527]]}}, {"contact_face": "(101)", "contact_strains_percent": [2.7, -2.5], "area_angstrom2": 48.4, "formula": "Al12As27Ga12In32", "electron_barrier_eV": 1.11, "hole_barrier_eV": 0.63, "interface_energy_J_per_m2": 0.3, "k_mesh": [6, 4, 1], "largest_force_eV_per_angstrom": 0.092, "relaxation_settled": true, "thickest_mixed_layer_angstrom": 0.0, "contact_atoms": 32, "contact_atoms_over_3.6_angstrom_from_the_semiconductors": 26, "structure_from_the_learned_potential": {"lattice_angstrom": [[4.015, 4.015, 0.0], [-8.029, 4.015, 0.0], [-3.777, 0.84, 42.811]], "species": ["In", "In", "In", "In", "In", "In", "In", "In", "In", "In", "In", "As", "As", "As", "Al", "Al", "Al", "As", "As", "As", "Ga", "Ga", "Ga", "As", "As", "As", "Al", "Al", "Al", "As", "As", "As", "Ga", "Ga", "Ga", "As", "As", "As", "Al", "Al", "Al", "As", "As", "As", "Ga", "Ga", "Ga", "As", "As", "As", "Al", "Al", "Al", "As", "As", "As", "Ga", "Ga", "Ga", "As", "As", "As", "In", "In", "In", "In", "In", "In", "In", "In", "In", "In", "In", "In", "In", "In", "In", "In", "In", "In", "In", "In", "In"], "cartesian_positions_angstrom": [[1.705, 1.935, -17.481], [-3.891, 3.759, -17.34], [-1.38, 0.937, -17.478], [-0.719, 4.331, -17.307], [-2.886, 6.826, -17.32], [-4.633, 5.974, -15.002], [-3.147, 1.901, -15.119], [0.002, 2.178, -14.967], [0.014, 4.21, -12.923], [-4.012, 3.883, -13.093], [-4.014, 8.028, -13.066], [-2.048, 4.041, -11.344], [-6.016, 3.986, -11.379], [2.052, 4.029, -11.312], [-1.989, 2.025, -9.921], [2.016, 1.991, -9.952], [-2.033, 6.035, -9.92], [-4.028, 6.021, -8.51], [0.018, 2.013, -8.523], [-4.018, 2.017, -8.531], [4.01, 4.02, -7.092], [-4.012, 4.013, -7.088], [0.007, 4.024, -7.099], [-6.023, 4.014, -5.669], [2.007, 4.017, -5.664], [-2.0, 4.015, -5.669], [-2.007, 6.022, -4.256], [2.007, 2.007, -4.256], [-2.007, 2.007, -4.256], [0.0, 6.022, -2.844], [-4.015, 6.022, -2.844], [0.0, 2.007, -2.844], [-4.015, 4.015, -1.422], [0.0, 0.0, -1.422], [0.0, 4.015, -1.422], [-6.022, 4.015, 0.0], [2.007, 4.015, 0.0], [-2.007, 4.015, 0.0], [-2.007, 6.022, 1.411], [2.007, 2.007, 1.411], [-2.007, 2.007, 1.411], [0.0, 6.022, 2.822], [-4.015, 6.022, 2.822], [0.0, 2.007, 2.822], [-4.015, 4.015, 4.245], [0.0, 0.0, 4.245], [0.0, 4.015, 4.245], [-6.02, 4.012, 5.672], [2.005, 4.011, 5.67], [-2.006, 4.005, 5.676], [-2.0, 6.018, 7.077], [-2.014, 1.996, 7.087], [2.005, 2.006, 7.081], [-0.005, 6.014, 8.508], [-0.003, 1.982, 8.499], [-4.01, 6.028, 8.486], [-4.02, 4.031, 9.908], [0.026, -0.017, 9.944], [-0.006, 3.986, 9.914], [2.003, 3.965, 11.317], [-5.982, 4.001, 11.381], [-2.028, 4.051, 11.343], [-6.015, 6.015, 13.05], [-1.883, 6.013, 13.086], [-2.205, 1.991, 12.907], [-0.171, 1.969, 14.951], [0.11, 5.11, 15.09], [-3.978, 6.632, 14.995], [-4.762, 4.935, 17.368], [-2.315, 2.754, 17.257], [1.116, 3.391, 17.448], [-1.68, 5.932, 17.337], [0.154, 0.304, 17.468], [-0.728, 3.912, 19.911], [2.552, 4.781, 20.075], [-3.127, 6.333, 20.1], [-3.965, 3.065, 20.01], [1.792, 1.519, 20.205], [-0.069, 2.131, 22.746], [3.184, 2.928, 22.845], [-2.573, 4.428, 22.668], [0.69, 5.216, 22.655], [-5.706, 3.649, 22.862]]}, "structure_relaxed_in_r2scan": {"lattice_angstrom": [[4.015, 4.015, 0.0], [-8.029, 4.015, 0.0], [-3.679, 1.118, 43.071]], "species": ["In", "In", "In", "In", "In", "In", "In", "In", "In", "In", "In", "As", "As", "As", "Al", "Al", "Al", "As", "As", "As", "Ga", "Ga", "Ga", "As", "As", "As", "Al", "Al", "Al", "As", "As", "As", "Ga", "Ga", "Ga", "As", "As", "As", "Al", "Al", "Al", "As", "As", "As", "Ga", "Ga", "Ga", "As", "As", "As", "Al", "Al", "Al", "As", "As", "As", "Ga", "Ga", "Ga", "As", "As", "As", "In", "In", "In", "In", "In", "In", "In", "In", "In", "In", "In", "In", "In", "In", "In", "In", "In", "In", "In", "In", "In"], "cartesian_positions_angstrom": [[1.698, 1.944, -17.527], [-3.873, 3.803, -17.32], [-1.398, 0.913, -17.503], [-0.739, 4.358, -17.307], [-2.858, 6.859, -17.339], [-4.732, 6.001, -14.983], [-3.081, 1.972, -15.089], [0.038, 2.174, -14.981], [0.029, 4.234, -12.925], [-4.01, 3.918, -13.058], [-4.019, 8.04, -13.024], [-2.028, 4.043, -11.328], [-6.013, 3.988, -11.347], [2.046, 4.025, -11.28], [-1.985, 2.027, -9.916], [2.018, 1.99, -9.934], [-2.017, 6.031, -9.908], [-4.02, 6.018, -8.496], [0.018, 2.012, -8.506], [-4.007, 2.017, -8.512], [4.013, 4.018, -7.088], [-4.011, 4.013, -7.081], [0.012, 4.022, -7.092], [-6.022, 4.014, -5.667], [2.01, 4.017, -5.664], [-1.998, 4.015, -5.669], [-2.007, 6.022, -4.256], [2.007, 2.007, -4.256], [-2.007, 2.007, -4.256], [0.0, 6.022, -2.844], [-4.015, 6.022, -2.844], [0.0, 2.007, -2.844], [-4.015, 4.015, -1.422], [0.0, 0.0, -1.422], [0.0, 4.015, -1.422], [-6.022, 4.015, 0.0], [2.007, 4.015, 0.0], [-2.007, 4.015, 0.0], [-2.007, 6.022, 1.411], [2.007, 2.007, 1.411], [-2.007, 2.007, 1.411], [0.0, 6.022, 2.822], [-4.015, 6.022, 2.822], [0.0, 2.007, 2.822], [-4.015, 4.015, 4.245], [0.0, 0.0, 4.245], [0.0, 4.015, 4.245], [-6.022, 4.014, 5.662], [2.003, 4.011, 5.66], [-2.007, 4.005, 5.664], [-2.006, 6.017, 7.066], [-2.018, 1.995, 7.077], [2.002, 2.007, 7.074], [-0.012, 6.015, 8.49], [-0.008, 1.984, 8.484], [-4.014, 6.026, 8.472], [-4.028, 4.027, 9.89], [0.016, -0.016, 9.922], [-0.02, 3.988, 9.893], [1.992, 3.966, 11.269], [-5.996, 4.007, 11.341], [-2.038, 4.048, 11.308], [-6.04, 6.024, 13.013], [-1.872, 6.019, 13.037], [-2.194, 1.984, 12.88], [-0.183, 1.962, 14.951], [0.076, 5.063, 15.029], [-3.976, 6.603, 14.954], [-4.728, 4.847, 17.338], [-2.321, 2.657, 17.233], [1.134, 3.34, 17.452], [-1.694, 5.861, 17.296], [0.157, 0.247, 17.423], [-0.704, 3.969, 19.894], [2.576, 4.828, 20.124], [-3.131, 6.422, 20.136], [-3.946, 3.125, 20.08], [1.785, 1.552, 20.22], [-0.08, 2.088, 22.879], [3.183, 2.892, 22.901], [-2.537, 4.461, 22.7], [0.67, 5.187, 22.715], [-5.669, 3.67, 22.962]]}}], "notes_on_the_results": {"notes": ["in cells 1, 2, 3 and 4 the two interfaces together are rich in the semiconductor's anions, as the search could choose among a face's endings and add atoms; a real contact with fewer to draw on could have another barrier", "in 2 of its 4 cells the two crystals have mixed, so the interface isn't abrupt: the barrier there is that of the mixed layer found, and not of the contact's own crystal and face, and the interface energy includes the heat of that reaction, as far as this thin cell and short search let it go", "the search could add or remove atoms at the chemical potentials given, as if from a reservoir, and the interface energy includes what that gained; had the two crystals been their only source, with pure elements left over or the alloy's proportions shifted, the same cells would give 0.56 J/m², or less if those elements reacted in turn", "in cell 1 the thin contact has sheared, changed its structure or lost its order, as most atoms in its middle have left its crystal's sites, and the interface energy includes what that gained", "the learned potential has this contact's own cell up to 4% from r²SCAN's, so its choice of cells, and the strain energy that the interface energy rests on, are less sure", "along (001) this ordered alloy is a stack of pure planes, and the search tried only three of each face's four endings, so which parent compound's layer meets the contact, and a surplus of up to a plane, may come from that limit or from only a slight preference"]}, "run_times": ["structure search with the learned potential PET-MAD, 6 runs (81 to 151 atoms): 371 to 968 s each on 16 vCPUs (AMD EPYC, Intel Xeon).", "r²SCAN relaxation in our DFT code, 4 runs (81 to 131 atoms): 96 to 211 s each on 16 vCPUs (AMD EPYC, Intel Xeon).", "r²SCAN single point in our DFT code (102 atoms): 457 s on 16 vCPUs (Intel Xeon).", "r²SCAN single point in our DFT code, 2 runs (81 to 83 atoms): 148 to 416 s each on 16 vCPUs (Intel Xeon).", "r²SCAN single point in our DFT code (131 atoms): 146 s on 60 vCPUs (Intel Xeon)."]}